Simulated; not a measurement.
{"formula": "Co2AlO4", "space_group": "Imma", "property": "refractive index and optical absorption", "method": {"name": "r²SCAN+U by independent particles, moved to HSE06's gap, without excitons, local fields, phonons or spin–orbit coupling", "program": "dft", "known_error": "We have no test on magnets, and in our tests on 54 other crystals with direct gaps over 1.2 eV, it missed the refractive index measured below the gap by 3% on average."}, "notes": ["In a magnet one shift for all transitions is crude, and those within an ion's own shell, which colour many such crystals, are missing. Its magnetic order, with its orbitals, has less symmetry than the given structure, and so adds to any difference between polarisations. Domains, or warmth, would average that part out.", "The onsets share the error of HSE06's gap. In our tests on 44 magnetic insulators of 3d metals, HSE06 missed the measured gap, mostly an edge of absorption, by 0.7 eV on average, and was usually too wide.", "The remaining notes are on the crystal's structure and ground state.", "In our tests on oxides, the gap in r²SCAN with a U missed measured ones by 0.5 eV on average, and was about as often too wide as too narrow.", "r²SCAN+U can choose the wrong magnetic order, or give one to a crystal that really has none."], "caution": "Some of these results are doubtful; see the notes after them.", "structure": {"cell": {"a": 5.706, "b": 5.75, "c": 8.087}, "sites": [["Co", "4a", 0, 0, 0], ["Co", "4e", 0, 0.25, 0.6271], ["Al", "4c", 0.25, 0.25, 0.25], ["O", "8h", 0, 0.0308, 0.2379], ["O", "8i", 0.2238, 0.25, 0.0157]], "relaxed_in": "r²SCAN+U (U = 2.3 eV on Co)", "starting_structure": "a calculated one from the Materials Project"}, "values": {"refractive_index_at_long_wavelengths": 2.12, "electronic_permittivity": 4.47, "refractive_index_at_589_nm": 2.2, "refractive_index_at_589_nm_by_polarisation": {"along a": 2.19, "along b": 2.22, "along c": 2.2}, "birefringence_at_long_wavelengths": 0.037, "birefringence_at_589_nm": 0.033, "abbe_number": 16, "onset_of_direct_absorption_at_1_per_μm_eV": 3.49, "onset_above_band_gap_eV": 0.25, "onset_of_direct_absorption_at_10_per_μm_eV": 3.65, "direct_absorption_at_589_nm_per_μm": 0, "efficiency_of_an_ideal_solar_cell_0.5_μm_thick_by_direct_absorption_percent": 1.3}, "ground_state": {"method": "r²SCAN+U", "program": "dft", "energy_above_hull_meV_per_atom": 0, "magnetic_order": "antiferromagnetic"}, "notes_on_the_results": {"notes": ["Every transition is moved up by 0.95 eV, which makes the least direct gap 3.25 eV, as in HSE06. That is also its band gap, to within 0.02 eV.", "The transition across r²SCAN+U's least direct gap is forbidden or nearly so: its Kane energy 2|p|²/m is under 0.01 eV. The first transition at that point whose mean Kane energy is 1 eV or more lies 3.03 eV higher.", "Some polarisation reaches 1 per μm at 3.43 eV, and at 3.52 eV all of them do, a spread of 0.10 eV. By axis, it is first reached at 3.52 eV along a, 3.52 eV along b and 3.43 eV along c.", "Up to 10 eV, the mean ε₂, smoothed, has peaks of 3.9 at 4.3 eV and 4.9 at 6.6 eV.", "The order of its spins splits polarisations that the given structure makes alike, so the spread of the onsets is unsure, and the birefringence may owe something to that order."]}, "run_times": {"this_property": ["HSE06 single point with band energies (28 atoms, 30 k-points, bands at 7 k-points, spin-polarised): 2.0 min on 16 vCPUs (AMD EPYC).", "r²SCAN+U single point with independent-particle optics, 2 runs (28 atoms, 192 k-points, spin-polarised): 3.2 min (1 k-point for the optics, 77 empty bands) and 46 min (107 empty bands) on 16 vCPUs (AMD EPYC).", "Together these used 14 vCPU-hours."]}}